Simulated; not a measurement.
{"formula": "Ca4GaSb", "space_group": "Pnma", "property": "refractive index and optical absorption", "method": {"name": "r²SCAN by independent particles, moved to HSE06's gap, without excitons, local fields, phonons or spin–orbit coupling", "program": "dft"}, "caution": "Some of these results are doubtful; see the notes after them.", "values": {"refractive_index_at_589_nm": null, "onset_of_direct_absorption_at_1_per_μm_eV": null}, "structure": {"cell": {"a": 8.102, "b": 4.862, "c": 18.623}, "sites": [["Ca", "4c", 0.0118, 0.25, 0.0647], ["Ca", "4c", 0.035, 0.25, 0.7796], ["Ca", "4c", 0.1324, 0.25, 0.354], ["Ca", "4c", 0.1433, 0.25, 0.5576], ["Ga", "4c", 0.2416, 0.25, 0.9341], ["Sb", "4c", 0.2603, 0.25, 0.192]], "relaxed_in": "r²SCAN", "starting_structure": "a guess, made by putting other elements into another crystal's structure, and relaxing or resizing it with learned potentials"}, "ground_state": {"method": "r²SCAN", "program": "dft", "energy_above_hull_meV_per_atom": 0, "magnetic_order": "none"}, "notes_on_the_results": {"notes": ["The unshifted direct gap is under 0.15 eV. The dipoles grow as one over that gap, and a shift doesn't shrink them, so the absorption near the edge can be far too high. So none of the figures in these notes is given as a value.", "Optical spectrum by independent particles, in the DFT code with r²SCAN, without excitons, local fields, phonons or spin–orbit coupling. Every transition is moved up by 0.20 eV, which makes the least direct gap 0.34 eV, as in HSE06. The band gap in HSE06 is 0.29 eV, and without phonons nothing is absorbed between the two.", "The transition across r²SCAN's least direct gap, at Γ, is allowed: its Kane energy 2|p|²/m is 1.09 eV, as a mean over polarisations (0.00 along a, 3.3 along b and 0.00 along c). That is summed over the 2 transitions within about 0.03 eV of the lowest.", "Averaged over polarisations, absorption reaches 1 per μm (10⁴ cm⁻¹) at 0.36 eV, which is 0.07 eV above the band gap of 0.29 eV, and 10 per μm at 1.18 eV. At 589 nm (2.10 eV) it is 58 per μm.", "Some polarisation reaches 1 per μm at 0.34 eV, and at 1.01 eV all of them do, a spread of 0.66 eV. By axis, it is first reached at 0.95 eV along a, 0.34 eV along b and 1.01 eV along c.", "Up to 7 eV, the mean ε₂, smoothed by 0.1 eV, has peaks of 6.0 at 0.5 eV and 22 at 1.5 eV.", "With the ions held, the mean permittivity is 19.23 in the static limit, for a long-wave index of 4.39 and a birefringence of 0.751. At 589 nm the mean refractive index is 3.01 (2.70 along a, 2.65 along b and 3.64 along c), with a birefringence of 0.987. That photon's energy lies above the direct gap, so the index there is the real part of a complex one, and can change fast with the wavelength. The mean index doesn't rise from 656 nm to 486, where it is 3.76 and 2.23, so it has no Abbe number.", "Sunlight (AM1.5G) offers 69.0 mA/cm² above the band gap of 0.29 eV, of which a film 500 nm thick on a mirror, with no reflection at its front, absorbs 66.7 by direct transitions. With only the radiative loss of a perfect absorber with that gap, the film's efficiency would be 4.4%.", "The shift exceeds the gap that it corrects, so the strength of the absorption near the edge is uncertain. If p, d or f levels of Sb form a band edge, spin–orbit coupling mixes them, which can shrink the spread between polarisations.", "The remaining notes are on the crystal's structure and ground state.", "The ground state's band edges weren't searched for again with spin–orbit coupling, so its gap with that may be too wide.", "In r²SCAN, a gap as narrow as this crystal's is often half the real one, or less."], "on_the_method": {"known_error": "Our tests don't cover a spectrum that fails its checks."}}, "run_times": {"this_property": ["HSE06 single point with band energies, 3 runs (24 atoms, 20 k-points): from 27 s to 35 s (both of those: bands at 5 k-points) on 32 vCPUs (AMD EPYC), summing to 91 s.", "r²SCAN single point with independent-particle optics (24 atoms, 48 k-points, 24-point k-mesh for the optics, 344 bands, k·p interpolation between the k-points): 2.4 min on 4 vCPUs (AMD EPYC).", "r²SCAN single point with independent-particle optics (24 atoms, 48 k-points, 1 k-point for the optics, 112 empty bands): 23 s on 16 vCPUs (AMD EPYC).", "Together these used 64 vCPU-minutes."]}}